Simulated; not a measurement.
{"material": "amorphous SiO₂/largely crystalline HfO₂ with an oxide layer of 75% Pm and 25% Lu", "family": "dipole layers between amorphous silica and largely crystalline hafnia", "design": {"dopant": "Pm", "codopant": "Lu", "share": 25}, "added_cations_1e14_per_cm2": {"Lu": 1.81, "Pm": 5.44}, "method": "Learned potentials made this structure. NEP89 quenched the two films, and PET-MAD relaxed them, and then, with every mass set to 25 u, melted the middle of the stack at 5000 K, held it at 3200 K for 4.5 ps, cooled it to 1400 K in 9 ps and then to 100 K, and relaxed it. r²SCAN in our DFT code at 500 eV (PAW, Γ point, dipole correction) then relaxed it for up to 12 steps, towards 0.12 eV/Å. Atoms tagged 0 stayed where the potentials put them, and those tagged 2 moved as one body. The undoped stacks' and crystalline oxides' values were calculated beforehand in our DFT code, with the same PAW files. A threshold shift is the vacuum step of a blank, which is the same stack with a layer of HfO₂, less this stack's. The learned potential is poor for open 4f shells, so it melted La in place of Pm, and only the DFT relaxation tells the two apart. There Pm is trivalent, with its 4f electrons held in the core, so their levels are left out of the gap.", "check_against_measurements": "This method missed its check: for six elements, differences between mean shifts were 0.32 V off, where 0.25 was allowed and predicting no change gives 0.44. That supports a large change's direction, and not its size. The other quantities are unchecked. No measured shift was compared for Lu. No measured shift was compared for Pm.", "limits": "There is no silicon channel, gate metal or fixed charge, and the layer was put at the interface by hand. The potentials have no explicit long-range electrostatics. PET-MAD's energies favour large dipoles more than r²SCAN's do, so it probably exaggerates differences between layers. The slab's free faces can set its gap. The melt's height is fixed by an assumed volume for each oxide, which the added thickness mostly repeats.", "note": "This is one small glass. Its step scatters from glass to glass by 0.6 to 1.2 V, depending on the layer, so only the mean of many is a prediction. A state's shares are as our DFT code divides it among the atoms, and another division would give other shares.", "caution": "Some of these results are doubtful; see the notes after them.", "zero_of_the_shifts": "The blank only adds HfO₂ to HfO₂, which should shift nothing, yet its vacuum step lies 0.26 ± 0.05 V from that of the stack with no layer, for an unknown cause. So the zero of these shifts is unsure by about that much, and those from the blank were mostly more negative than the measured ones.", "threshold_shift_of_all_cells_V": {"mean": -0.465, "standard_error": 0.071, "cells": 128, "mean_from_the_stack_with_no_layer": -0.201}, "r2SCAN": {"vacuum_step_hafnia_less_silica_eV": -1.569, "slab_gap_eV": 3.983, "highest_filled_state_shares": {"O": 0.93, "Si": 0.03, "Hf": 0.0, "Pm": 0.04, "Lu": 0.0}, "lowest_empty_state_shares": {"O": 0.39, "Si": 0.0, "Hf": 0.6, "Pm": 0.0, "Lu": 0.0}, "threshold_shift_V": 0.108, "largest_force_left_eV_per_angstrom": 0.088, "dopants": {"Lu": {"effective_coordination_number": 5.0, "oxygen_bond_angstrom": 2.182, "share_of_its_oxygens_on_Si": 0.64, "share_of_its_oxygens_on_Hf": 0.45}, "Pm": {"effective_coordination_number": 5.2, "oxygen_bond_angstrom": 2.366, "share_of_its_oxygens_on_Si": 0.54, "share_of_its_oxygens_on_Hf": 0.58}}, "Si_O_Si_bridges": 39, "oxygens_on_one_Si": 17, "O_O_bonds": 0}, "structure_from_the_learned_potentials": {"cell_angstrom": [10.5, 10.5, 29.0], "elements": "O Si O O O O O O O O O O O Si Si Si O O Si Si O O O O Si Si O Si Si O Si O Si O O O O Si O Si Si O O O Si O O O O O Si O O O O O O O Si O Si O Si O O Si Si Si Si O O O Hf O O Hf Hf O O O O O O O O O O O O Hf O O O Hf O Hf O O O O O O Hf O Hf O O Hf Hf Hf O O Hf O O O Hf Hf O O O O Hf O Hf Hf O Hf O Hf O Hf O O Hf Hf O O O Hf O O O Hf O Pm O O O Pm O O Pm O Pm Lu Pm O O O O O Pm Lu", "tags": "01100111000100001100110111110001100100111000001010010110000111100011001111121122222111212221111211212221112211212222112211212122112221122211121211111111111111111111", "positions_angstrom": [[9.02, 7.674, 5.915], [9.271, 8.693, 11.806], [0.368, 8.875, 11.742], [6.569, 7.898, 8.525], [5.704, 0.952, 7.567], [8.849, 7.627, 12.926], [5.41, 6.022, 10.117], [2.221, 1.689, 9.744], [7.184, 9.766, 5.977], [5.627, 4.313, 5.349], [6.888, 3.154, 7.234], [1.238, 5.171, 12.082], [9.786, 10.264, 5.875], [10.114, 6.482, 6.253], [3.222, 9.884, 6.195], [6.782, 3.162, 5.606], [2.268, 1.005, 13.855], [6.644, 6.035, 12.405], [4.653, 4.762, 6.615], [9.652, 3.538, 5.89], [2.457, 4.795, 9.692], [2.779, 7.961, 16.101], [3.261, 10.345, 7.747], [6.809, 1.617, 11.682], [5.304, 5.491, 11.704], [2.37, 6.328, 9.613], [1.822, 9.569, 9.676], [7.054, 4.854, 15.155], [9.175, 4.836, 8.512], [6.327, 1.685, 5.115], [5.993, 0.391, 6.043], [0.401, 3.193, 16.111], [1.852, 8.928, 11.122], [0.166, 2.249, 5.748], [3.303, 5.57, 6.19], [10.27, 2.994, 12.342], [5.41, 5.811, 7.581], [2.508, 6.942, 6.607], [7.201, 10.245, 9.832], [7.133, 0.045, 11.44], [7.744, 8.863, 9.204], [2.224, 7.022, 8.2], [3.272, 8.268, 6.115], [9.987, 6.098, 7.845], [8.67, 9.215, 6.406], [1.891, 0.118, 5.574], [8.627, 8.119, 10.379], [4.352, 3.371, 7.451], [4.23, 1.444, 12.0], [10.084, 5.055, 5.443], [0.534, 0.724, 6.277], [9.85, 4.419, 9.92], [1.067, 7.062, 5.896], [3.894, 6.0, 12.401], [5.288, 3.858, 11.786], [8.748, 9.251, 8.027], [8.274, 3.358, 5.034], [9.363, 3.619, 7.473], [5.638, 2.512, 8.04], [5.487, 2.483, 9.643], [3.533, 0.328, 13.023], [6.102, 9.511, 12.061], [2.391, 5.674, 13.115], [4.597, 10.316, 5.475], [0.81, 0.624, 7.907], [6.348, 6.304, 8.781], [5.394, 2.335, 11.275], [1.343, 7.648, 15.352], [2.168, 0.381, 8.797], [7.698, 5.417, 8.776], [4.398, 10.135, 14.207], [2.274, 7.36, 10.796], [0.348, 7.172, 18.615], [9.542, 8.676, 18.144], [4.157, 1.922, 16.652], [2.085, 0.721, 23.534], [1.895, 9.924, 19.865], [0.455, 9.042, 15.239], [3.834, 7.12, 23.965], [3.834, 9.927, 23.906], [7.333, 9.929, 23.914], [7.336, 1.87, 23.964], [3.835, 4.677, 23.911], [6.722, 6.334, 19.097], [9.339, 5.876, 18.296], [5.679, 0.986, 19.038], [9.075, 4.724, 21.958], [0.435, 5.937, 20.206], [9.084, 7.445, 22.15], [9.084, 0.723, 23.536], [5.583, 9.972, 21.952], [7.379, 3.785, 20.306], [0.253, 8.664, 20.332], [5.587, 9.659, 19.702], [8.4, 0.402, 18.094], [2.085, 5.972, 23.538], [7.549, 5.065, 16.724], [8.534, 4.688, 14.453], [9.074, 9.972, 21.952], [2.896, 0.568, 18.637], [7.332, 4.68, 23.919], [5.584, 4.724, 21.957], [5.586, 0.722, 23.537], [3.867, 6.026, 19.826], [5.643, 4.873, 19.809], [3.786, 8.872, 20.26], [3.834, 1.868, 23.964], [0.335, 3.308, 22.438], [0.477, 2.194, 17.996], [2.126, 4.75, 19.815], [2.082, 4.719, 21.955], [2.22, 3.261, 18.293], [3.836, 8.557, 22.435], [2.085, 2.193, 22.146], [5.585, 7.445, 22.152], [2.082, 9.968, 21.951], [3.563, 7.331, 18.238], [9.239, 4.56, 19.805], [0.332, 9.927, 23.903], [0.336, 7.12, 23.964], [0.288, 0.7, 19.576], [7.666, 8.424, 16.108], [0.335, 8.557, 22.434], [4.734, 6.168, 17.127], [7.335, 3.313, 22.441], [9.154, 9.923, 19.683], [7.336, 7.121, 23.966], [3.835, 3.308, 22.438], [0.383, 3.42, 20.22], [9.276, 9.777, 16.387], [0.336, 1.868, 23.963], [9.083, 5.974, 23.541], [5.587, 2.195, 22.152], [7.374, 9.021, 20.264], [6.613, 6.95, 17.188], [5.586, 5.973, 23.542], [9.085, 2.196, 22.15], [0.334, 4.678, 23.909], [0.546, 0.628, 16.772], [4.057, 2.191, 18.643], [3.841, 3.448, 20.332], [2.085, 7.442, 22.148], [5.308, 8.552, 18.028], [7.334, 8.562, 22.438], [1.725, 6.983, 13.896], [7.163, 2.146, 17.138], [2.681, 4.538, 14.215], [5.448, 3.668, 18.21], [1.99, 5.951, 18.149], [6.576, 8.177, 13.772], [8.629, 10.188, 12.08], [2.901, 9.626, 12.089], [3.938, 4.202, 15.962], [6.132, 3.543, 15.168], [0.034, 1.807, 14.229], [9.729, 4.917, 16.397], [9.212, 5.182, 12.221], [9.225, 3.231, 18.141], [8.557, 0.858, 15.426], [1.916, 8.573, 18.4], [0.369, 6.709, 16.28], [6.222, 6.253, 15.066], [2.86, 10.409, 16.037], [1.151, 3.347, 10.672]]}, "structure_after_r2SCAN": {"cell_angstrom": [10.5, 10.5, 29.0], "elements": "O Si O O O O O O O O O O O Si Si Si O O Si Si O O O O Si Si O Si Si O Si O Si O O O O Si O Si Si O O O Si O O O O O Si O O O O O O O Si O Si O Si O O Si Si Si Si O O O Hf O O Hf Hf O O O O O O O O O O O O Hf O O O Hf O Hf O O O O O O Hf O Hf O O Hf Hf Hf O O Hf O O O Hf Hf O O O O Hf O Hf Hf O Hf O Hf O Hf O O Hf Hf O O O Hf O O O Hf O Pm O O O Pm O O Pm O Pm Lu Pm O O O O O Pm Lu", "tags": "01100111000100001100110111110001100100111000001010010110000111100011001111121122222111212221111211212221112211212222112211212122112221122211121211111111111111111111", "positions_angstrom": [[9.02, 7.674, 5.915], [9.436, 8.592, 11.717], [0.521, 8.788, 11.701], [6.569, 7.898, 8.525], [5.704, 0.952, 7.567], [9.113, 7.448, 12.809], [5.447, 5.976, 10.108], [2.323, 1.668, 9.727], [7.184, 9.766, 5.977], [5.627, 4.313, 5.349], [6.888, 3.154, 7.234], [1.469, 5.064, 12.014], [9.786, 10.264, 5.875], [10.114, 6.482, 6.253], [3.222, 9.884, 6.195], [6.782, 3.162, 5.606], [2.243, 0.904, 13.73], [6.926, 5.886, 12.239], [4.653, 4.762, 6.615], [9.652, 3.538, 5.89], [2.563, 4.757, 9.584], [3.095, 7.811, 15.938], [3.261, 10.345, 7.747], [6.863, 1.466, 11.727], [5.505, 5.392, 11.656], [2.486, 6.291, 9.575], [1.825, 9.554, 9.646], [7.401, 4.514, 14.983], [9.175, 4.836, 8.512], [6.327, 1.685, 5.115], [5.993, 0.391, 6.043], [0.64, 2.961, 15.964], [1.994, 8.875, 11.064], [0.166, 2.249, 5.748], [3.303, 5.57, 6.19], [10.421, 2.929, 12.248], [5.41, 5.811, 7.581], [2.508, 6.942, 6.607], [7.178, 10.128, 9.921], [7.201, -0.114, 11.537], [7.772, 8.818, 9.208], [2.224, 7.022, 8.2], [3.272, 8.268, 6.115], [9.987, 6.098, 7.845], [8.67, 9.215, 6.406], [1.891, 0.118, 5.574], [8.731, 8.056, 10.316], [4.352, 3.371, 7.451], [4.27, 1.444, 11.958], [10.084, 5.055, 5.443], [0.534, 0.724, 6.277], [9.891, 4.427, 9.906], [1.067, 7.062, 5.896], [4.134, 5.911, 12.39], [5.478, 3.772, 11.796], [8.748, 9.251, 8.027], [8.274, 3.358, 5.034], [9.363, 3.619, 7.473], [5.638, 2.512, 8.04], [5.576, 2.454, 9.646], [3.578, 0.309, 12.954], [6.271, 9.323, 12.25], [2.631, 5.553, 13.054], [4.597, 10.316, 5.475], [0.81, 0.624, 7.907], [6.348, 6.304, 8.781], [5.504, 2.249, 11.27], [1.653, 7.494, 15.21], [2.168, 0.381, 8.797], [7.698, 5.417, 8.776], [4.43, 10.203, 14.164], [2.477, 7.326, 10.757], [0.659, 6.911, 18.422], [9.853, 8.426, 17.927], [4.19, 1.77, 16.365], [2.414, 0.414, 23.294], [2.232, 9.64, 19.631], [0.764, 8.876, 15.113], [4.163, 6.812, 23.726], [4.163, 9.619, 23.666], [7.662, 9.621, 23.674], [7.664, 1.563, 23.725], [4.163, 4.37, 23.672], [7.091, 5.951, 18.882], [9.651, 5.625, 18.074], [5.996, 0.69, 18.649], [9.403, 4.416, 21.718], [0.745, 5.647, 19.994], [9.412, 7.138, 21.91], [9.412, 0.416, 23.296], [5.912, 9.664, 21.713], [7.68, 3.443, 20.081], [0.578, 8.378, 20.11], [5.914, 9.398, 19.444], [8.711, 0.153, 17.928], [2.413, 5.664, 23.299], [7.881, 4.699, 16.544], [8.872, 4.448, 14.265], [9.402, 9.665, 21.712], [3.27, 0.222, 18.37], [7.661, 4.372, 23.68], [5.912, 4.416, 21.717], [5.914, 0.415, 23.298], [4.204, 5.72, 19.574], [5.941, 4.53, 19.569], [4.128, 8.598, 20.027], [4.163, 1.56, 23.724], [0.664, 3.001, 22.198], [0.726, 1.963, 17.855], [2.445, 4.479, 19.585], [2.411, 4.412, 21.716], [2.479, 2.976, 18.14], [4.165, 8.25, 22.195], [2.414, 1.886, 21.907], [5.913, 7.137, 21.913], [2.41, 9.661, 21.711], [3.875, 7.055, 17.978], [9.513, 4.303, 19.583], [0.661, 9.62, 23.664], [0.664, 6.812, 23.724], [0.631, 0.413, 19.377], [7.977, 8.11, 15.878], [0.664, 8.249, 22.194], [5.038, 5.847, 16.899], [7.663, 3.006, 22.201], [9.479, 9.647, 19.477], [7.665, 6.814, 23.727], [4.164, 3.001, 22.198], [0.653, 3.136, 19.991], [9.569, 9.574, 16.215], [0.665, 1.561, 23.723], [9.412, 5.666, 23.302], [5.916, 1.888, 21.912], [7.688, 8.741, 20.029], [6.93, 6.624, 16.997], [5.914, 5.665, 23.302], [9.413, 1.889, 21.91], [0.662, 4.37, 23.669], [0.774, 0.41, 16.623], [4.327, 1.914, 18.334], [4.176, 3.13, 20.084], [2.413, 7.135, 21.909], [5.697, 8.183, 17.848], [7.663, 8.255, 22.198], [1.98, 6.901, 13.733], [7.543, 1.927, 17.035], [2.907, 4.451, 14.184], [5.755, 3.353, 17.924], [2.298, 5.691, 17.944], [7.005, 7.795, 13.661], [8.758, 10.049, 12.066], [3.063, 9.595, 11.979], [4.419, 3.918, 15.666], [6.517, 3.182, 14.963], [0.16, 1.717, 14.12], [10.071, 4.724, 16.177], [9.478, 5.062, 12.142], [9.461, 2.955, 17.973], [8.827, 0.688, 15.3], [2.222, 8.287, 18.202], [0.698, 6.522, 16.111], [6.533, 5.886, 14.887], [2.958, 10.26, 15.859], [1.265, 3.304, 10.595]]}, "notes_on_the_results": {"known_limit": "Where our DFT code holds a lanthanide's 4f shell in the core, it uses pslibrary's PAW files with an added f projector. That projector was set by agreement with VASP, so a repeat in VASP isn't wholly independent. "}, "run_times": ["melt and quench of 2 cells with the learned potential PET-MAD, 64 runs (164 atoms): 3,929 to 6,379 s each on 4 vCPUs (AMD EPYC).", "r²SCAN relaxation in our DFT code, 128 runs (164 atoms): 197 to 1,053 s each on 16 vCPUs (AMD EPYC, Intel Xeon).", "HSE06 single point in our DFT code, 4 runs (164 atoms): 778 to 956 s each on 16 vCPUs (AMD EPYC, Intel Xeon)."]}